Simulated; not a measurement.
{"formula": "PbInPuCl6", "space_group": "P-31c", "property": "effective masses", "method": {"name": "r²SCAN+rVV10 without spin–orbit coupling or phonons, as the bare bands' conductivity masses, averaged over each edge's carriers at 300 K", "program": "The DFT code and BoltzTraP2 26.3.1"}, "notes": ["A carrier's mass is the harmonic mean over directions.", "The distance to the next band is the least at one k-point, among the states within 0.1 eV of the edge.", "The masses are averaged over magnetic domains.", "A density-of-states mass is that of one band with both spins which would hold as many carriers.", "The moments are held in their order, which a real crystal may have lost at 300 K. Another order, even of nearly the same energy, can halve or double a heavy mass.", "Values are capped at 50 mₑ. A heavier mass is only rough, and the interpolation's noise can make it far too light.", "In reality an actinide's 5f bands are much changed by spin–orbit coupling and by correlation, which are left out, so the figures for any edge that is made of them are only a rough guide.", "The remaining notes are on the crystal's structure and ground state.", "A partly filled 5f shell has several states in r²SCAN, and a calculation can end in one that is up to 0.1 eV per atom above the lowest, with another gap and another ranking of the magnetic orders.", "r²SCAN puts the filled 5f levels of plutonium too high and the empty ones too low, so the real gap may be much wider than r²SCAN's, as it was by 1.5 to 2 eV in our tests of three dioxides.", "With spin–orbit coupling a gap in r²SCAN+rVV10 is usually too narrow, so it needn't be nearer the real one than the gap without.", "r²SCAN+rVV10 can choose the wrong magnetic order, or give one to a crystal that really has none."], "caution": "Some of these results are doubtful; see the notes after them.", "values": {"electron_mass_mₑ": "over 50", "electron_masses_by_direction_mₑ": {"in the ab plane": "over 50", "along c": "over 50"}, "electron_density_of_states_mass_mₑ": 17, "effective_density_of_conduction_states_at_300_K_per_cm3": 1.7e+21, "conduction_bottom_at": "M", "distance_to_the_next_conduction_band_of_its_spin_eV": 0.0, "distance_to_the_conduction_bottom_of_the_other_spin_eV": 1.61, "hole_mass_mₑ": "over 50", "hole_masses_by_direction_mₑ": {"in the ab plane": "over 50", "along c": "over 50"}, "hole_density_of_states_mass_mₑ": 23, "effective_density_of_valence_states_at_300_K_per_cm3": 2.7e+21, "valence_top_at": "Γ", "distance_to_the_next_valence_band_of_its_spin_eV": 0.0, "distance_to_the_valence_top_of_the_other_spin_eV": 0.85}, "structure": {"cell": {"a": 7.401, "c": 12.459}, "sites": [["Pb", "2c", "1/3", "2/3", 0.25], ["In", "2b", 0, 0, 0], ["Pu", "2d", "2/3", "1/3", 0.25], ["Cl", "12i", 0.0163, 0.3722, 0.6282]], "relaxed_in": "r²SCAN+rVV10", "starting_structure": "a calculated one from the Alexandria database"}, "ground_state": {"method": "r²SCAN+rVV10", "program": "dft", "energy_above_hull_meV_per_atom": 80, "magnetic_order": "ferromagnetic", "kind_of_order_is_decided_in_this_method": false}, "notes_on_the_results": {"notes": ["Electrons, whose edge lies at M: 87 mₑ in the ab plane and 120 along c, with a harmonic mean of 94. Their density-of-states mass, that of one band with both spins which would hold as many carriers as all their valleys do, is 16.8 mₑ. At the edge's own wavevector, the next band of its spin lies 0.04 eV higher. Among the states within 0.1 eV of the edge, that vertical distance falls to zero. The other spin's edge lies about 1.61 eV higher.", "The valence band comes within 0.02 eV of its top at M too.", "Holes, whose edge lies at Γ: 1800 mₑ in the ab plane and 2800 along c, with a harmonic mean of 2000. Their band comes within 0.02 eV of that edge at M, where the gap counts as direct. Their density-of-states mass, that of one band with both spins which would hold as many carriers as all their valleys do, is 22.7 mₑ. At the edge's own wavevector, the next band of its spin lies 0.01 eV lower. Among the states within 0.1 eV of the edge, that vertical distance falls to zero. The other spin's edge lies about 0.85 eV lower.", "HSE06 puts a band edge in another valley, so the masses may differ from these.", "The gap of these bands, 1.12 eV, is well under HSE06's, 3.07, so their edges may be other states than the real ones, or have other shapes.", "The interpolation failed our checks on a uniform k-mesh of 108 points, so these masses are from one of 256, with any finer points near the band edges.", "The remaining notes are on the crystal's structure and ground state.", "The ground state's moments on plutonium are the spins alone, without the orbital moments that spin–orbit coupling brings. The real moments on plutonium, and their order, may be quite different, or they may vanish.", "The magnetic order is undecided, since the lowest states are too close to rank with confidence. The spins lie 7.4 Å or more apart and hardly couple, so they would be paramagnetic at all but the lowest temperatures.", "A distortion to a lower symmetry strains the crystal by up to 0.4% and shifts atoms by up to 0.03 Å, which is averaged out in the structure that is given."], "on_the_method": {"known_error": "We have no test on magnets or on bands as narrow as its electrons' and holes', whose masses depend strongly on the functional, and whose real carriers often hop as small polarons."}}, "run_times": {"this_property": ["r²SCAN+rVV10 single point with band energies, 9 runs (18 atoms, 60 k-points, spin-polarised): from 1.7 min (bands at 78 k-points) to 14 min (bands at 320 k-points) on 16 vCPUs, summing to 45 min.", "BoltzTraP2, band interpolation and Boltzmann transport, 2 runs (18 atoms, 10 bands): 5 s (39 irreducible k-points) and 7 s (200 irreducible k-points) on 4 vCPUs (AMD EPYC).", "Together these used 12 vCPU-hours."]}}